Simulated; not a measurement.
{"formula": "Zr3CBi", "space_group": "Cmcm", "property": "relaxed structure and formation energy", "method": {"name": "r²SCAN", "program": "our DFT code", "known_error": "On compounds other than oxides and halides in our tests, it missed measured formation enthalpies by 0.06 eV per atom and volumes by 1.6% on average. Its competing phases and elements may have used one too. Put on one zero, their energies agreed within 0.13 meV per atom in nine of ten, but about one magnetic run in fifty ended in another state."}, "notes": ["A learned potential took the relaxation's first steps, and DFT finished it. No distortion of lower symmetry was looked for, except any that an order of spins or orbitals brings, so the crystal may be unstable against one.", "The values with spin–orbit coupling rest on a further run, with no atom moved. All the others leave it out. In our tests on six compounds, our DFT code and VASP differed by 0.01 eV per atom on average in the coupling's effect on the formation energy.", "The hull is built from a list of measured and predicted phases of these elements, in the same method. Most of those were relaxed by a learned potential and then loosely by DFT, which in a few left the potential's cell as it was.", "In our tests the cohesive energies of 22 transition metals missed by 0.4 eV per atom on average, and a compound carries its elements' errors in proportion.", "Without spin–orbit coupling, which lowers free atoms of Tl, Pb, Bi and Po, the cohesive energy is too high.", "The states at the Fermi level are averaged over about 0.1 eV.", "A label such as Zr1 counts that element's sites, in the structure's order.", "The formation energy is relative to ω-Zr (lower in r²SCAN than its usual form), graphite and rhombohedral Bi.", "Our list of phases has no other structure of this formula, so none was compared."], "structure": {"cell": {"a": 3.588, "b": 12.021, "c": 9.047}, "sites": [["Zr", "4c", 0, 0.0451, 0.25], ["Zr", "8f", 0, 0.3803, 0.0463], ["C", "4a", 0, 0, 0], ["Bi", "4c", 0, 0.7464, 0.25]], "relaxed_in": "r²SCAN", "before_relaxation": {"source": "a calculated one from the Open Quantum Materials Database", "space_group": "Cmcm", "cell": {"a": 3.55, "b": 12.316, "c": 9.056}, "sites": [["Zr", "4c", 0, 0.0438, 0.25], ["Zr", "8f", 0, 0.3818, 0.0478], ["C", "4a", 0, 0, 0], ["Bi", "4c", 0, 0.7443, 0.25]]}}, "values": {"formation_energy_eV_per_atom": -0.712, "energy_above_hull_meV_per_atom": 0, "cohesive_energy_eV_per_atom": 6.11, "band_gap_eV": 0.0, "states_at_fermi_level_per_eV_per_atom": 0.45, "unenhanced_sommerfeld_coefficient_mJ_per_K2_per_mol_of_atoms": 1.07, "density_g_per_cm3": 8.42, "volume_Å3_per_atom": 19.51, "magnetic_order": "none", "formation_energy_with_spin_orbit_eV_per_atom": -0.698, "band_gap_with_spin_orbit_eV": 0.0, "states_at_fermi_level_with_spin_orbit_per_eV_per_atom": 0.45, "dimensions_of_bonding": 3, "is_polar": false, "nearest_neighbours_Å": {"Zr–C": 2.33, "Zr–Bi": 3.01}, "neighbours": {"Zr1": "2 C at 2.33 Å (153° apart), 3 Bi (2 at 3.01 and 1 at 3.59 Å) and 10 Zr (4 at 3.25, 4 at 3.35 and 2 at 3.59 Å)", "Zr2": "2 C at 2.34 Å (100° apart), 10 Zr at 3.00 to 3.71 Å and 3 Bi (2 at 3.03 and 1 at 3.08 Å)", "C": "6 Zr (2 at 2.33 and 4 at 2.34 Å) [CZr₆ octahedron, angles 80 to 100°]", "Bi": "9 Zr (8 at 3.01 to 3.08 and 1 at 3.59 Å) and 2 Bi at 3.59 Å"}, "lowest_mixture_of_other_formulas": [{"formula": "Zr3C2", "space_group": "Fddd", "share_of_atoms": 0.5, "formation_energy_eV_per_atom": -0.885, "structure_is_from": "OQMD"}, {"formula": "Zr10Bi7", "space_group": "P-31m", "share_of_atoms": 0.425, "formation_energy_eV_per_atom": -0.463, "structure_is_by_analogy": true}, {"formula": "Zr2Bi", "space_group": "I4/mmm", "share_of_atoms": 0.075, "formation_energy_eV_per_atom": -0.416, "structure_is_by_analogy": true}], "energy_above_that_mixture_meV_per_atom": -42}, "notes_on_the_results": {"notes": ["The relaxed crystal is itself among the listed phases, one from OQMD.", "No lower state came from starting with parallel spins."]}, "run_times": {"relaxation_and_ground_state": ["The learned potential PET-MAD, first guess at the structure, which DFT may not use (10 atoms): 11 s on 4 vCPUs (Intel Xeon).", "Our DFT code, r²SCAN single point, 5 runs (10 atoms): from 13 s (160 k-points, light settings) to 21 s (160 k-points, spin-polarised, light settings) on 4 vCPUs (AMD EPYC), summing to 88 s.", "Our DFT code, r²SCAN relaxation (10 atoms, 180 k-points, 6 steps): 11 s on 16 vCPUs (AMD EPYC).", "Our DFT code, r²SCAN single point with band energies (10 atoms, 288 k-points, bands at 209 k-points): 16 s on 16 vCPUs (AMD EPYC).", "Our DFT code, r²SCAN single point with density of states (10 atoms, 96 k-points, 768-point k-mesh for the density of states): 10 s on 16 vCPUs (AMD EPYC).", "Our DFT code, r²SCAN+SOC single point with density of states (10 atoms, 96 k-points, 768-point k-mesh for the density of states): 28 s on 16 vCPUs (AMD EPYC).", "Together these used 24 vCPU-minutes."]}}